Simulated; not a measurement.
{"formula": "In4(P2S6)3", "space_group": "P2_1/c", "property": "refractive index and optical absorption", "method": {"name": "r²SCAN+rVV10 by independent particles, moved to HSE06's gap, without excitons, local fields, phonons or spin–orbit coupling", "program": "dft", "known_error": "In our tests on 54 crystals with direct gaps over 1.2 eV, it missed the refractive index measured below the gap by 3% on average, while Abbe numbers were about a quarter too high, and absorption near the edge was often only half the measured."}, "notes": ["Local fields would lower the index and the absorption most for light polarised perpendicular to its layers. In our tests on four layered semiconductors, that index less the one within the layers was 0.2 to 0.6 too high, so a large birefringence may be half the real one, and a small one many times too small or of the wrong sign.", "The onsets share the error of HSE06's gap. In our tests on 150 semiconductors to which it gave 1 to 4 eV, HSE06 missed the measured gap by 0.3 eV on average, and was up to about 1 eV too narrow in ionic ones.", "The remaining notes are on the crystal's structure and ground state.", "The gap in r²SCAN+rVV10 is typically 20 to 30% too narrow, by our tests."], "values": {"refractive_index_at_long_wavelengths": 2.48, "electronic_permittivity": 6.16, "refractive_index_at_589_nm": 2.63, "refractive_index_at_589_nm_by_polarisation": {"perpendicular to the bc plane": 2.4, "along b": 2.74, "along c": 2.74}, "birefringence_at_long_wavelengths": 0.274, "birefringence_at_589_nm": 0.335, "abbe_number": null, "onset_of_direct_absorption_at_1_per_μm_eV": 3.12, "onset_above_band_gap_eV": 0.58, "onset_of_direct_absorption_at_10_per_μm_eV": 3.49, "direct_absorption_at_589_nm_per_μm": 0, "efficiency_of_an_ideal_solar_cell_0.5_μm_thick_by_direct_absorption_percent": 3.9}, "structure": {"cell": {"a": 6.854, "b": 10.537, "c": 18.248, "beta": 107.34}, "sites": [["In", "4e", 0.0004, 0.1497, 0.3242], ["In", "4e", 0.002, 0.179, 0.0107], ["P", "4e", 0.1691, 0.0085, 0.8533], ["P", "4e", 0.1711, 0.5129, 0.6861], ["P", "4e", 0.1704, 0.0035, 0.516], ["S", "4e", 0.2463, 0.5057, 0.584], ["S", "4e", 0.2469, 0.5107, 0.9184], ["S", "4e", 0.2465, 0.1739, 0.9158], ["S", "4e", 0.2538, 0.0183, 0.7571], ["S", "4e", 0.2517, 0.6579, 0.0818], ["S", "4e", 0.2587, 0.6523, 0.4136], ["S", "4e", 0.2581, 0.6734, 0.7459], ["S", "4e", 0.2601, 0.1487, 0.2448], ["S", "4e", 0.2606, 0.1554, 0.5851]], "relaxed_in": "r²SCAN+rVV10", "starting_structure": "a measured one from the Crystallography Open Database"}, "ground_state": {"method": "r²SCAN+rVV10", "program": "dft", "energy_above_hull_meV_per_atom": 0, "magnetic_order": "none"}, "notes_on_the_results": {"notes": ["Every transition is moved up by 0.61 eV, which makes the least direct gap 2.62 eV, as in HSE06. The band gap in HSE06 is 2.54 eV, and without phonons nothing is absorbed between the two.", "The transition across r²SCAN+rVV10's least direct gap, at Γ, is weak: its Kane energy 2|p|²/m is 0.07 eV, as a mean over polarisations. That is summed over the 2 transitions within about 0.03 eV of the lowest. The first transition at that point whose mean Kane energy is 1 eV or more lies 0.63 eV higher.", "Direct absorption that is under 1 per μm, but can still matter in a thick piece, begins at the least direct gap of 2.62 eV.", "Some polarisation reaches 1 per μm at 3.08 eV, and at 3.18 eV all of them do, a spread of 0.10 eV. The first polarisation lies at 31° from c and the last at 41° from a, 82° apart.", "Up to 10 eV, the mean ε₂, smoothed, has peaks of 11 at 5.4 eV and 8.4 at 7.5 eV.", "The mean index rises by 0.1304 from 656 to 486 nm, for an Abbe number of 12.5, which doesn't count, since the crystal absorbs at or near those wavelengths.", "Sunlight (AM1.5G) offers 5.7 mA/cm² above the band gap of 2.54 eV, of which a film 500 nm thick on a mirror, with no reflection at its front, absorbs 1.9 by direct transitions. With only the radiative loss of a perfect absorber with that gap, a film's efficiency would be 3.9%."]}, "run_times": {"this_property": ["HSE06 single point with band energies (56 atoms, 4 k-points, bands at 7 k-points): 1.9 min on 32 vCPUs (AMD EPYC).", "r²SCAN+rVV10 single point with independent-particle optics, 2 runs (56 atoms, 16 k-points): 52 s (1 k-point for the optics, 92 empty bands) and 19 min (233 empty bands) on 16 vCPUs (AMD EPYC).", "Together these used 6.4 vCPU-hours."]}}